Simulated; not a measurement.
{"formula": "CrSb2", "space_group": "P-1", "property": "magnetic ground state among collinear orders", "method": {"name": "r²SCAN", "program": "dft", "known_error": "On metals of V to Ni other than oxides and halides in our tests, it told rightly whether a magnet has a net moment or is an antiferromagnet in 82 of 96, made strong magnets' net moments 14% too large on average, and gave moments to 13 of 22 that have no magnetic order. Its competing phases and elements may have used any of our builds. Put on one zero, their energies agreed within 0.13 meV per atom in nine of ten, but about one magnetic run in fifty ended in another state."}, "notes": ["The moments are spins alone, and a site's is that within a sphere whose radius is about 0.4 of its atom's shortest bond.", "A label such as Sb1 counts that element's sites, in the structure's order.", "The values with spin–orbit coupling rest on a further run, with no atom moved and the spins started along c. All the others leave it out.", "r²SCAN puts the magnetic metals Cr, Fe and Co too low in energy beside many of their compounds, so one that has been made can seem unstable, most of all where that element is among its competing phases.", "Plain r²SCAN's moments in the antiferromagnetic metals that we tested were about right where the measured ones are large, but 1 to 2 μB too high where those are about 2 μB or less. Plain r²SCAN also gives moments, small or large, to many metals that have no magnetic order.", "r²SCAN's large moments on Cr made several metals' volumes over 5% too large in our tests."], "caution": "Some of these results are doubtful; see the notes after them.", "values": {"magnetic_order": "antiferromagnetic", "kind_of_order_is_decided_in_this_method": true, "net_moment_μB_per_formula_unit": 0.0, "site_moments_μB": {"Cr": [3.4, -3.4], "Sb1": [0.14, -0.14], "Sb2": [0.04, -0.04]}, "with_spin_orbit": {"sizes_of_spin_moments_μB": {"Cr": 3.4}}, "without_it_on_the_same_k_points": {"sizes_of_spin_moments_μB": {"Cr": 3.4}}, "list_of_orders": [{"order": "the ground state's order (spins opposed in all of the Cr–Cr pairs at 3.56 Å, none at 3.78 Å, none at 4.71 Å and none at 4.74 Å)", "energy_meV_per_magnetic_atom": -21}, {"order": "parallel spins", "energy_meV_per_magnetic_atom": 0}, {"order": "spins opposed in all of the Cr–Cr pairs at 3.56 Å, all at 3.78 Å, all at 4.71 Å and none at 4.74 Å", "energy_meV_per_magnetic_atom": 13.3}, {"order": "spins opposed in none of the Cr–Cr pairs at 3.56 Å, none at 3.78 Å, none at 4.71 Å and all at 4.74 Å", "energy_meV_per_magnetic_atom": 20}]}, "measured": ["Measured on CrSb2 (I4/mcm): saturation moment per atom 0.4 μB (saturation moment)."], "structure": {"cell": {"a": 4.858, "b": 4.933, "c": 7.232, "alpha": 100.74, "beta": 109.12, "gamma": 103.45}, "sites": [["Cr", "2i", 0.2019, 0.4607, 0.2428], ["Sb", "2i", 0.1671, 0.3092, 0.5972], ["Sb", "2i", 0.2961, 0.9438, 0.1048]], "relaxed_in": "r²SCAN", "starting_structure": "a calculated one from the Materials Project"}, "ground_state": {"method": "r²SCAN", "program": "dft", "energy_above_hull_meV_per_atom": 159}, "notes_on_the_results": {"notes": ["By their coarse meshes of k-points, the list's energies can be several meV off. The list's structure is the one to which the ground state's order relaxed, which favours that order. Once they have relaxed too, others can lie far closer to it.", "The crystal's relaxation began in space group I4/mcm with 6 atoms in the primitive cell, and didn't keep that symmetry.", "Another structure of this formula, a measured one (COD 9012573) in space group Pnnm, lies 143 meV per atom below the crystal.", "Spins are opposed in all of the Cr–Cr pairs at 3.56 Å and in none at 3.78 Å. The spins form (0 1 −1) layers 1.9 to 2.5 Å apart, two up and two down. In the usual tetragonal axes of the undistorted crystal, they are (101) layers.", "This is the lowest state found from 33 collinear starts. The list's distances and energies, per Cr, are from rougher runs with fewer k-points, on one structure close to the final one. With the two compared states relaxed and with the full k-points, this state lies 11.1 meV per Cr below parallel spins. The list leaves out further states.", "Parallel spins end 148 meV per Cr lower from a later start than from their first one, which may come from another structure, other moments or another filling of the orbitals.", "The ground state's bands, in r²SCAN, touch or overlap only slightly, and that functional can close a real gap."]}}